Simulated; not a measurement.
{"formula": "Na7US6", "space_group": "R3", "property": "altermagnetism and spin splitting", "method": {"name": "r²SCAN", "program": "dft", "known_error": "Its classing of a given order agreed with a second analysis for all 137 antiferromagnets in our tests, so it is as sure as the calculated order and structure."}, "notes": ["These values belong to the calculated collinear order, which may well not be the real one, and another order would have others.", "In the calculated order, spins are opposed in all of the U–U pairs at 7.77 Å and in none at 7.84 Å. The real crystal's pattern can be another.", "The values leave out spin–orbit coupling.", "The remaining notes are on the crystal's structure and ground state.", "A partly filled 5f shell has several states in r²SCAN, and a calculation can end in one that is up to 0.1 eV per atom above the lowest, with another gap and another ranking of the magnetic orders.", "The moments on uranium are the spins alone, without the orbital moment, which opposes the spin and is usually as large or larger. The real moments on uranium, and their order, may be quite different, or they may vanish.", "r²SCAN puts the filled 5f levels of uranium too high and the empty ones too low, so the real gap may be much wider than r²SCAN's.", "With spin–orbit coupling a gap in r²SCAN is usually too narrow, so it needn't be nearer the real one than the gap without.", "r²SCAN can choose the wrong magnetic order, or give one to a crystal that really has none."], "structure": {"cell": {"a": 7.842, "c": 18.93}, "sites": [["Na", "3a", 0, 0, 0], ["Na", "9b", 0.0098, 0.3879, 0.4502], ["Na", "9b", 0.0163, 0.7361, 0.5697], ["U", "3a", 0, 0, 0.3423], ["S", "9b", 0.055, 0.6711, 0.0861], ["S", "9b", 0.0647, 0.3621, 0.9324]], "relaxed_in": "r²SCAN", "starting_structure": "a calculated one from the Alexandria database"}, "values": {"is_altermagnet": false, "largest_spin_moment_within_a_sphere_μB": 1.21}, "ground_state": {"method": "r²SCAN", "program": "dft", "energy_above_hull_meV_per_atom": 51, "magnetic_order": "antiferromagnetic"}, "notes_on_the_results": {"notes": ["It isn't an altermagnet, since a translation takes one spin's atoms to the other's, which makes the two spins' bands the same at every k-point. None of the orders that were searched is one.", "The remaining notes are on the crystal's structure and ground state.", "The spins lie 7.8 Å or more apart and hardly couple, so they would be paramagnetic at all but the lowest temperatures."]}}